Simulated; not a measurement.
{"formula": "Sc6SbS4", "space_group": "Cmcm", "property": "orbital make-up of the electronic states", "method": {"name": "r²SCAN, with Löwdin's projections of the states", "program": "our DFT code", "known_error": "In our tests on 61 crystals, our DFT code and VASP agreed within 0.05 eV on a centre and 1 point on a share nine times in ten, but another choice of orbitals often changes a share by 10 to 60% of itself, and typically moves a centre by 0.1 eV, or by 0.3 for an early metal's d and 0.7 for a metal's p."}, "notes": ["Our DFT code projects the states on free atoms' orbitals, made orthogonal by Löwdin's method, and our own script averages over energy, so counts and shares are approximate.", "A shell's centre is the mean energy of the middle 80% of its filled states, over all its element's atoms, and its marks are the means around their 10% and 90% points. Its count includes its share of the bonds, so a formally empty shell has one too.", "Energies are from the Fermi level, and states are counted down to −17 eV. A shell may have gaps between its marks, so its centre is a mean and needn't be a level. Weight in a distant band can pull a mark far out, and the centre too.", "Densities of states are of both spins, and are converged to about 5%, except beside narrow peaks and in dips. Those at the Fermi level are averaged over about 0.1 eV, so beside a steep edge they take in its tail.", "The rest of the states lies in shells that aren't named, such as most elements' outer s, or in no orbital, as between the atoms. Most metals' empty p shells aren't projected on, so their neighbours' counts and shares take in part of that weight.", "The d shell of Sc is wide enough to take in part of the neighbours' states, so its weight in the filled states and at the Fermi level can be too high.", "These states are calculated without spin–orbit coupling, which would split Sb 5p."], "structure": {"cell": {"a": 3.77, "b": 12.114, "c": 18.675}, "sites": [["Sc", "4a", 0, 0, 0], ["Sc", "4c", 0, 0.1518, 0.25], ["Sc", "8f", 0, 0.2738, 0.5848], ["Sc", "8f", 0, 0.4595, 0.1596], ["Sb", "4c", 0, 0.8327, 0.25], ["S", "8f", 0, 0.0916, 0.1227], ["S", "8f", 0, 0.3615, 0.0409]], "relaxed_in": "r²SCAN", "starting_structure": "a calculated one from the Alexandria database"}, "values": {"filled_shells": {"Sc 3d": {"electrons_per_atom": 2.0, "centre_eV": -2.87, "lower_mark_eV": null, "upper_mark_eV": -0.3}, "Sb 5s": {"electrons_per_atom": 1.6, "centre_eV": -10.22, "lower_mark_eV": -10.7, "upper_mark_eV": -8.7}, "Sb 5p": {"electrons_per_atom": 4.0, "centre_eV": -3.38, "lower_mark_eV": -5.0, "upper_mark_eV": -2.1}, "S 3p": {"electrons_per_atom": 4.7, "centre_eV": -5.67, "lower_mark_eV": -6.9, "upper_mark_eV": -4.6}}, "states_at_the_fermi_level_per_eV_per_atom": 0.65, "mean_states_per_eV_per_atom_in_ranges_from_the_fermi_level": {"−1.5 to 0 eV": 0.42, "−0.3 to 0 eV": 0.47, "0 to 0.3 eV": 0.71, "0 to 1.5 eV": 0.83}, "shares_at_the_fermi_level_percent": {"Sc 3d": 86, "S 3p": 4, "Sb 5p": 1, "the rest": 9}, "states_at_the_fermi_level_per_eV_per_atom_of_its_element": {"Sc 3d": 1.03, "Sb 5s": 0.007, "Sb 5p": 0.075, "S 3p": 0.069}}, "ground_state": {"method": "r²SCAN", "program": "our DFT code", "energy_above_hull_meV_per_atom": 20, "magnetic_order": "none"}, "notes_on_the_results": {"notes": ["Part of Sc 3d lies far down, among the s bands, which pull its lower mark down to −8.6 eV, so that isn't given as a value.", "Within 1.5 eV of the Fermi level the density of states, per eV and atom and averaged over about 0.1 eV, is highest (1.36) at the upper end of that range. Within 1.5 eV of the Fermi level it is lowest (0.21) at the lower end of that range."]}, "run_times": {"this_property": ["Our DFT code, r²SCAN single point with density of states (22 atoms, 300 k-points, 1,296-point k-mesh for the density of states): 2.0 min on 16 vCPUs (AMD EPYC)."]}}